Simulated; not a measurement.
{"formula": "Sc5Ni2", "space_group": "Ibam", "property": "orbital make-up of the electronic states", "method": {"name": "r²SCAN, with Löwdin's projections of the states", "program": "our DFT code", "known_error": "In our tests on 61 crystals, our DFT code and VASP agreed within 0.05 eV on a centre and 1 point on a share nine times in ten, but another choice of orbitals often changes a share by 10 to 60% of itself, and typically moves a centre by 0.1 eV, or by 0.3 for an early metal's d and 0.7 for a metal's p."}, "notes": ["Our DFT code projects the states on free atoms' orbitals, made orthogonal by Löwdin's method, and our own script averages over energy, so counts and shares are approximate.", "A shell's centre is the mean energy of the middle 80% of its filled states, over all its element's atoms, and its marks are the means around their 10% and 90% points. Its count includes its share of the bonds, so a formally empty shell has one too.", "Energies are from the Fermi level, and states are counted down to −12 eV, or −17 for Sc 3d. A shell may have gaps between its marks, so its centre is a mean and needn't be a level. Weight in a distant band can pull a mark far out, and the centre too.", "Densities of states are of both spins, and are converged to about 5%, except beside narrow peaks and in dips. Those at the Fermi level are averaged over about 0.1 eV, so beside a steep edge they take in its tail.", "The rest of the states lies in shells that aren't named, such as most elements' outer s, or in no orbital, as between the atoms. Most metals' empty p shells aren't projected on, so their neighbours' counts and shares take in part of that weight.", "The d shell of Sc is wide enough to take in part of the neighbours' states, so its weight in the filled states and at the Fermi level can be too high."], "caution": "The crystal's structure or ground state is in some doubt; see the notes after the results.", "values": {"filled_shells": {"Sc 3d": {"electrons_per_atom": 1.9, "centre_eV": -1.36, "lower_mark_eV": -2.8, "upper_mark_eV": -0.2}, "Ni 3d": {"electrons_per_atom": 8.8, "centre_eV": -2.12, "lower_mark_eV": -2.5, "upper_mark_eV": -1.5}}, "states_at_the_fermi_level_per_eV_per_atom": 0.89, "mean_states_per_eV_per_atom_in_ranges_from_the_fermi_level": {"−1.5 to 0 eV": 0.79, "−0.3 to 0 eV": 1.12, "0 to 0.3 eV": 0.54, "0 to 1.5 eV": 1.14}, "shares_at_the_fermi_level_percent": {"Sc 3d": 69, "Ni 3d": 10, "the rest": 21}, "states_at_the_fermi_level_per_eV_per_atom_of_its_element": {"Sc 3d": 0.86, "Ni 3d": 0.31}}, "structure": {"cell": {"a": 6.284, "b": 13.823, "c": 6.23}, "sites": [["Sc", "4a", 0, 0, 0.25], ["Sc", "8g", 0, 0.2233, 0.25], ["Sc", "8j", 0.131, 0.4094, 0], ["Ni", "8j", 0.2464, 0.1252, 0]], "relaxed_in": "r²SCAN", "starting_structure": "a calculated one from the Alexandria database"}, "ground_state": {"method": "r²SCAN", "program": "our DFT code", "energy_above_hull_meV_per_atom": 36, "magnetic_order": "none"}, "notes_on_the_results": {"notes": ["Within 1.5 eV of the Fermi level the density of states, per eV and atom and averaged over about 0.1 eV, is highest (2.05) at +1.30 eV. Within 1.5 eV of the Fermi level it is lowest (0.35) at −1.20 eV.", "The remaining notes are on the crystal's structure and ground state.", "Another structure of this formula, one from Alexandria in space group C2/c, lies 26 meV per atom below the crystal."]}, "run_times": {"this_property": ["Our DFT code, r²SCAN single point with density of states (14 atoms, 6×6×6 k-mesh, 12×12×12 k-mesh for the density of states): 98 s on 16 vCPUs (Intel Xeon)."]}}